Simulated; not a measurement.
{"formula": "Tb2ErN3", "space_group": "P-3m1", "property": "band gap", "method": {"name": "HSE06, without phonons or spin–orbit coupling", "program": "our DFT code", "known_error": "In our tests on six semiconductors with 4f electrons in the core, HSE06's gap was narrower than the measured one, mostly an edge of absorption, by 0.35 eV on average and by up to 0.6."}, "notes": ["Real 4f levels can lie within the gap, and absorb light below it.", "The remaining notes are on the crystal's structure and ground state.", "Tb and Er are calculated as trivalent, with their 4f electrons held in the core, so those moments and levels are left out. Their PAW files are pslibrary's, regenerated with an added f projector that was set by agreement with VASP."], "structure": {"cell": {"a": 3.458, "c": 8.471}, "sites": [["Tb", "2d", "1/3", "2/3", 0.3315], ["Er", "1a", 0, 0, 0], ["N", "1b", 0, 0, 0.5], ["N", "2d", "1/3", "2/3", 0.8373]], "relaxed_in": "r²SCAN", "starting_structure": "a calculated one from the Open Quantum Materials Database"}, "values": {"band_gap_eV": 0.83, "gap_type": "indirect", "valence_top_at": "Γ", "conduction_bottom_at": "M", "least_direct_gap_eV": 1.25, "least_direct_gap_at": "M"}, "ground_state": {"method": "r²SCAN", "program": "our DFT code", "energy_above_hull_meV_per_atom": 5, "band_gap_eV": 0.35, "magnetic_order_without_4f_moments": "none"}, "run_times": {"this_property": ["Our DFT code, HSE06 single point with band energies (6 atoms, 243 k-points, bands at 3 k-points): 97 s on 16 vCPUs (Intel Xeon)."]}}